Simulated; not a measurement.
{"formula": "K4NaU3O12", "space_group": "Im-3m", "property": "orbital make-up of the electronic states", "method": {"name": "r²SCAN, with Löwdin's projections of the states", "program": "our DFT code", "known_error": "In our tests on 61 crystals, our DFT code and VASP agreed within 0.05 eV on a centre and 1 point on a share nine times in ten, but another choice of orbitals often changes a share by 10 to 60% of itself, and typically moves a centre by 0.1 eV, or by 0.3 for an early metal's d and 0.7 for a metal's p."}, "notes": ["Our DFT code projects the states on free atoms' orbitals, made orthogonal by Löwdin's method, and our own script averages over energy, so counts and shares are approximate.", "A shell's centre is the mean energy of the middle 80% of its filled states, over all its element's atoms, and its marks are the means around their 10% and 90% points. Its count includes its share of the bonds, so a formally empty shell has one too.", "What a shell has below the lowest energy that is counted, as in the 2s bands of N, O and F, is left out, so its count can be short.", "Energies are from the Fermi level, and states are counted down to −12 eV, or −17 for K 3p. A shell may have gaps between its marks, so its centre is a mean and needn't be a level. Weight in a distant band can pull a mark far out, and the centre too.", "In reality the 5f states of U are much changed by spin–orbit coupling and by correlation, which are left out, so their figures are only a rough guide.", "Densities of states are of both spins, and are converged to about 5%, except beside narrow peaks and in dips. Those at the Fermi level are averaged over about 0.1 eV, so beside a steep edge they take in its tail.", "The empty d shell of K isn't projected on, though those of Ca, Sr and Ba are. So the other atoms' figures take in part of that weight, and can read up to about a fifth higher than they would beside one of those three.", "The rest of the states lies in shells that aren't named, such as most elements' outer s, or in no orbital, as between the atoms. Most metals' empty p shells aren't projected on, so their neighbours' counts and shares take in part of that weight.", "The d shell of U is wide enough to take in part of the neighbours' states, so its weight in the filled states and at the Fermi level can be too high.", "The remaining notes are on the crystal's structure and ground state.", "Without a U, r²SCAN can turn an insulating oxide or halide with moments into a metal.", "r²SCAN can give a metal moments that are too large, or that the real one lacks, and can choose the wrong order."], "caution": "The crystal's structure or ground state is in some doubt; see the notes after the results.", "structure": {"cell": {"a": 8.639}, "sites": [["K", "8c", 0.25, 0.25, 0.25], ["Na", "2a", 0, 0, 0], ["U", "6b", 0, 0.5, 0.5], ["O", "12d", 0.25, 0, 0.5], ["O", "12e", 0.2801, 0, 0]], "relaxed_in": "r²SCAN", "starting_structure": "a calculated one from the Alexandria database"}, "values": {"filled_shells": {"K 3p": {"electrons_per_atom": 6.0, "centre_eV": -11.96, "lower_mark_eV": -12.0, "upper_mark_eV": -11.9}, "U 6d": {"electrons_per_atom": 1.7, "centre_eV": -3.15, "lower_mark_eV": -3.8, "upper_mark_eV": -2.0}, "U 5f": {"electrons_per_atom": 2.5, "centre_eV": -1.84, "lower_mark_eV": -2.8, "upper_mark_eV": -0.4}, "O 2p": {"electrons_per_atom": 4.6, "centre_eV": -2.05, "lower_mark_eV": -3.5, "upper_mark_eV": -0.5}}, "states_at_the_fermi_level_per_eV_per_atom": 0.52, "mean_states_per_eV_per_atom_in_ranges_from_the_fermi_level": {"−1.5 to 0 eV": 0.76, "−0.3 to 0 eV": 0.65, "0 to 0.3 eV": 0.17, "0 to 1.5 eV": 0.033}, "shares_at_the_fermi_level_percent": {"O 2p": 75, "U 5f": 15, "the rest": 9}, "states_at_the_fermi_level_per_eV_per_atom_of_its_element": {"U 6d": 0.012, "U 5f": 0.53, "O 2p": 0.65}}, "ground_state": {"method": "r²SCAN", "program": "our DFT code", "energy_above_hull_meV_per_atom": 24, "magnetic_order": "ferromagnetic", "kind_of_order_is_decided_in_this_method": false}, "notes_on_the_results": {"notes": ["Within 1.5 eV of the Fermi level the density of states, per eV and atom and averaged over about 0.1 eV, is highest (0.87) at −0.25 eV. Within 1.5 eV of the Fermi level it is lowest (0.000) at +1.20 eV.", "The remaining notes are on the crystal's structure and ground state.", "The magnetic order is undecided, since the lowest states are too close to rank with confidence.", "The ground state's Fermi level lies less than 0.1 eV below a gap of about 2.3 eV, with 1 hole between them for every 20 atoms. A functional without exact exchange, or a high symmetry, can spread out a carrier that the real crystal traps.", "The moments vanish in a run with spin–orbit coupling, so the magnetic order that is given may exist only without it.", "The run with spin–orbit coupling was repeated from larger moments and by direct minimisation, which found no state that keeps the moments. No other order of spins was started. The first runs, with the coupling and without it, were on our DFT code, and the repeats on 0.2.0."]}, "run_times": {"this_property": ["Our DFT code, r²SCAN single point with density of states (20 atoms, 6×6×6 k-mesh, 11×11×11 k-mesh for the density of states, spin-polarised): 62 s on 16 vCPUs (Intel Xeon)."]}}